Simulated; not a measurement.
{"formula": "AgSnSeF", "space_group": "P4/nmm", "property": "refractive index and optical absorption", "method": {"name": "r²SCAN by independent particles, moved to HSE06's gap, without excitons, local fields, phonons or spin–orbit coupling", "program": "dft", "known_error": "In our tests on 54 crystals with direct gaps over 1.2 eV, it missed the refractive index measured below the gap by 3% on average, while Abbe numbers were about a quarter too high, and absorption near the edge was often only half the measured."}, "notes": ["The onsets share the error of HSE06's gap. In our tests on 80 compounds of Cu or Ag, HSE06 missed the measured gap by 0.35 eV on average, and was usually too narrow.", "Coordinates of k are in the reciprocal axes of the conventional cell.", "The remaining notes are on the crystal's structure and ground state.", "r²SCAN puts Cu's and Ag's filled d levels too high, so such a compound's gap is typically 0.6 to 1.1 eV too narrow, and can close."], "values": {"refractive_index_at_long_wavelengths": 3.12, "electronic_permittivity": 9.72, "refractive_index_at_589_nm": 4.49, "refractive_index_at_589_nm_by_polarisation": {"across c": 5.02, "along c": 3.23}, "birefringence_at_long_wavelengths": 0.413, "birefringence_at_589_nm": 1.787, "abbe_number": null, "onset_of_direct_absorption_at_1_per_μm_eV": 1.99, "onset_above_band_gap_eV": 0.35, "onset_of_direct_absorption_at_10_per_μm_eV": 2.06, "direct_absorption_at_589_nm_per_μm": 17, "efficiency_of_an_ideal_solar_cell_0.5_μm_thick_by_direct_absorption_percent": 18.0}, "structure": {"origin_choice": 2, "cell": {"a": 4.059, "c": 9.476}, "sites": [["Ag", "2a", 0.75, 0.25, 0], ["Sn", "2c", 0.25, 0.25, 0.3452], ["Se", "2c", 0.25, 0.25, 0.7984], ["F", "2b", 0.75, 0.25, 0.5]], "relaxed_in": "r²SCAN", "starting_structure": "a calculated one from the Open Quantum Materials Database"}, "ground_state": {"method": "r²SCAN", "program": "dft", "energy_above_hull_meV_per_atom": 88, "magnetic_order": "none"}, "notes_on_the_results": {"notes": ["Every transition is moved up by 0.41 eV, which makes the least direct gap 1.99 eV, as in HSE06. The band gap in HSE06 is 1.64 eV, and without phonons nothing is absorbed between the two.", "The transition across r²SCAN's least direct gap, at a point near k = (0.34, 0, 0.5), is allowed: its Kane energy 2|p|²/m is 1.50 eV, as a mean over polarisations (2.2 across c and 0.00 along c).", "Some polarisation reaches 1 per μm at 1.99 eV, and at 2.11 eV all of them do, a spread of 0.12 eV. By axis, it is first reached at 1.99 eV across c and 2.11 eV along c.", "Up to 9 eV, the mean ε₂, smoothed by 0.1 eV, has peaks of 10 at 2.3 eV, 15 at 4.4 eV, 11 at 5.5 eV and 6.7 at 6.8 eV.", "Light of 589 nm lies above the direct gap, so the index there is the real part of a complex one, which we haven't tested and which can change fast with the wavelength. The mean index doesn't rise from 656 nm to 486, where it is 3.87 and 3.13, so it has no Abbe number.", "Sunlight (AM1.5G) offers 24.4 mA/cm² above the band gap of 1.64 eV, of which a film 500 nm thick on a mirror, with no reflection at its front, absorbs 14.7 by direct transitions. With only the radiative loss of a perfect absorber with that gap, a film's efficiency would be 18.0%. With so indirect a gap a real film also absorbs with a phonon's help, as silicon does, and could be far more efficient."]}, "run_times": {"this_property": ["HSE06 single point with band energies (8 atoms, 147 k-points, bands at 5 k-points): 41 s on 16 vCPUs (AMD EPYC).", "r²SCAN single point with independent-particle optics, 2 runs (8 atoms, 100 k-points): 11 s (1 k-point for the optics, 14 empty bands) and 2.0 min (31 empty bands, k·p interpolation between the k-points) on 4 vCPUs (AMD EPYC).", "Together these used 20 vCPU-minutes."]}}